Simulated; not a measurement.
{"series": "Exchange of hydroxide, oxide or water for HF, to give Mo(VI) with n × fluoride, at a net charge of 0", "what_changes": "the number of ligands, n", "about": "These values are gathered from the members' own records, and the series may have further members that aren't given here. A pair of members is compared in the methods that have both. The methods disagree on it if two put it in opposite orders, each by more than any stated margin, and it's otherwise too close to tell if one is within that margin. Signs are counted likewise. A percentage is null where the mean size is within the margin. Agreement between methods doesn't show that they're right.", "quantities": [{"quantity": "log₁₀ K of exchange, with 12 outer waters", "methods_and_checks": ["Single points in def2-TZVPD and SMD water, with any CCSD(T) in a local approximation (DLPNO) and near its basis limit, on B3LYP-D4's structures and vibrations of the lowest forms that a learned potential proposed, at 25 °C. Any CCSD(T) has ωB97M-V's outer waters. All methods share their arrangements, which scatter by about 6 kJ/mol a solute, so small differences between members may be chance. We found too few measured constants of this sort to check it. As a rough guide, this is the check of our binding constants. Against 553 binding constants that were measured, or follow from measured constants, ωB97M-V's values with 12 outer waters were 2.5 powers of ten off on average (50% of their mean size), with a mean error of +1.8.", "The local approximation can err more for a metal's oxo ions than for other species. On seven such reactions it was within 0.04 eV of canonical CCSD(T) for four, and off by 1.0, 2.2 and 2.3 powers of ten for the rest, the last being for HMnO₄'s pKa with no outer waters, which it puts at −2.0 against the canonical −4.3 (about 50% off)."], "members": [{"member": "n = 1", "note": "[MoO₂(OH)₂(H₂O)] + HF ⇌ [MoO₂F(OH)(H₂O)₂].", "ωB97M-V": 5.9, "PBE0-D3(BJ)": 2.8, "r²SCAN-D4": 4.2, "CCSD(T)": 6.1}, {"member": "n = 2", "note": "[MoO₂F(OH)(H₂O)₂] + HF ⇌ [MoO₂F₂(H₂O)₂] + H₂O.", "ωB97M-V": 2.3, "PBE0-D3(BJ)": 0.5, "r²SCAN-D4": 0.8, "CCSD(T)": 2.2}, {"member": "n = 3", "note": "[MoO₂F₂(H₂O)₂] + HF ⇌ [MoOF₃(OH)(H₂O)] + H₂O. Its record lists a doubt.", "ωB97M-V": -8.0, "PBE0-D3(BJ)": -7.6, "r²SCAN-D4": -7.8}, {"member": "n = 4", "note": "[MoOF₃(OH)(H₂O)] + HF ⇌ [MoOF₄(H₂O)] + H₂O. Its record lists a doubt.", "ωB97M-V": -3.4, "PBE0-D3(BJ)": -3.8, "r²SCAN-D4": -4.3, "CCSD(T)": -3.8}]}, {"quantity": "log₁₀ K of exchange, with no outer waters", "methods_and_checks": ["Single points in def2-TZVPD and SMD water, with any CCSD(T) in a local approximation (DLPNO) and near its basis limit, on B3LYP-D4's structures and vibrations of the lowest forms that a learned potential proposed, at 25 °C. Each species' form was chosen by ωB97M-V, allowing for outer waters, and so needn't be its lowest without them, or in another method. We found too few measured constants of this sort to check it. As a rough guide, this is the check of our binding constants. Against 553 binding constants that were measured, or follow from measured constants, ωB97M-V's values with no outer waters were 9.3 powers of ten off on average (185% of their mean size), with a mean error of +9.3.", "The local approximation can err more for a metal's oxo ions than for other species. On seven such reactions it was within 0.04 eV of canonical CCSD(T) for four, and off by 1.0, 2.2 and 2.3 powers of ten for the rest, the last being for HMnO₄'s pKa with no outer waters, which it puts at −2.0 against the canonical −4.3 (about 50% off)."], "members": [{"member": "n = 1", "note": "[MoO₂(OH)₂(H₂O)] + HF ⇌ [MoO₂F(OH)(H₂O)₂].", "ωB97M-V": 5.6, "PBE0-D3(BJ)": 4.4, "r²SCAN-D4": 6.4, "LC-ωPBE-D3(BJ)": 5.6, "CCSD(T)": 5.7}, {"member": "n = 2", "note": "[MoO₂F(OH)(H₂O)₂] + HF ⇌ [MoO₂F₂(H₂O)₂] + H₂O.", "ωB97M-V": 5.6, "PBE0-D3(BJ)": 5.0, "r²SCAN-D4": 5.7, "LC-ωPBE-D3(BJ)": 6.0, "CCSD(T)": 5.5}, {"member": "n = 3", "note": "[MoO₂F₂(H₂O)₂] + HF ⇌ [MoOF₃(OH)(H₂O)] + H₂O. Its record lists a doubt.", "ωB97M-V": -3.0, "PBE0-D3(BJ)": -2.8, "r²SCAN-D4": -0.9, "LC-ωPBE-D3(BJ)": -2.4}, {"member": "n = 4", "note": "[MoOF₃(OH)(H₂O)] + HF ⇌ [MoOF₄(H₂O)] + H₂O. Its record lists a doubt.", "ωB97M-V": 1.0, "PBE0-D3(BJ)": 0.5, "r²SCAN-D4": 1.4, "LC-ωPBE-D3(BJ)": 1.7, "CCSD(T)": 0.6}, {"member": "n = 5", "note": "[MoOF₄(H₂O)] + HF ⇌ [MoOF₄(HF)] + H₂O.", "ωB97M-V": -6.5, "PBE0-D3(BJ)": -6.5, "r²SCAN-D4": -6.3, "LC-ωPBE-D3(BJ)": -6.8, "CCSD(T)": -7.4}, {"member": "n = 6", "note": "[MoOF₄(HF)] + HF ⇌ [MoF₆(H₂O)].", "ωB97M-V": -17.8, "PBE0-D3(BJ)": -17.2, "r²SCAN-D4": -11.2, "LC-ωPBE-D3(BJ)": -18.4, "CCSD(T)": -24.8}]}, {"quantity": "the product's shortest bond from the centre to that ligand, in Å", "methods_and_checks": ["B3LYP-D4 in C-PCM water, with no outer waters. Each species' form was chosen by ωB97M-V, allowing for outer waters, and so needn't be its lowest without them, or in another method."], "members": [{"member": "n = 1", "note": "In [MoO₂F(OH)(H₂O)₂].", "B3LYP-D4": 1.928}, {"member": "n = 2", "note": "In [MoO₂F₂(H₂O)₂].", "B3LYP-D4": 1.904}, {"member": "n = 3", "note": "In [MoOF₃(OH)(H₂O)].", "B3LYP-D4": 1.889}, {"member": "n = 4", "note": "In [MoOF₄(H₂O)].", "B3LYP-D4": 1.868}, {"member": "n = 5", "note": "In [MoOF₄(HF)].", "B3LYP-D4": 1.86}, {"member": "n = 6", "note": "In [MoF₆(H₂O)].", "B3LYP-D4": 1.857}]}]}